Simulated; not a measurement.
{"formula": "C16H16N2O2S2", "space_group": "C2/c", "property": "relaxed structure and formation energy", "method": {"name": "r²SCAN+rVV10", "program": "dft", "known_error": "On molecular and organic crystals with hydrogen in our tests, none with a Hubbard U, it put 14 formation energies 0.1 eV per atom below their measured enthalpies, and made volumes 5% too small, on average. Its competing phases and elements may have used any of our builds. Put on one zero, their energies agreed within 0.13 meV per atom in nine of ten, but about one magnetic run in fifty ended in another state."}, "notes": ["The hull is built from a list of measured and predicted phases of these elements, in the same method. Most of those were relaxed by a learned potential and then loosely by DFT, which in a few left the potential's cell as it was.", "The formation energy leaves out zero-point energy, which matters with so much hydrogen.", "The cohesive energy is relative to free atoms, and not to free molecules.", "An organic compound can lie far above the hull and still keep, since its bonds change only over high barriers.", "The groups are judged by their atoms' distances, and leave out bonds to metals.", "A label such as C1 counts that element's sites, in the structure's order.", "The formation energy is relative to graphite, H₂ molecules, O₂ molecules, N₂ molecules and orthorhombic S₈.", "Our list of phases has no other structure of this formula, so none was compared.", "In a crystal of molecules, the gap in r²SCAN+rVV10 was typically 35 to 45% narrower than by G₀W₀ in our tests."], "values": {"formation_energy_eV_per_atom": -0.125, "energy_above_hull_meV_per_atom": 189, "cohesive_energy_eV_per_atom": 4.92, "band_gap_eV": 3.92, "gap_is_direct": false, "least_direct_gap_eV": 3.95, "density_g_per_cm3": 1.45, "volume_Å3_per_atom": 10.05, "magnetic_order": "none", "covalent_groups_of_non_metals_per_formula_unit": {"C16H16N2O2S2": 1}, "dimensions_of_bonding": 0, "is_polar": false, "nearest_neighbours_Å": {"C–H": 1.08, "C–O": 1.21, "C–N": 1.35, "C–C": 1.39, "C–S": 1.84}, "neighbours": {"C1": "1 O at 1.21 Å, 1 N at 1.35 Å (O–C–N 125°) and 1 S at 1.84 Å", "C2": "3 H at 1.09 Å and 1 N at 1.46 Å", "C3, C4, C5, C7 and C8": "1 H at 1.08 to 1.09 Å and 2 C at 1.39 Å (C–C–C 119 to 120°)", "C6": "2 C at 1.39 Å and 1 N at 1.43 Å", "H1, H2, H3, H4, H5, H6, H7 and H8": "1 C at 1.08 to 1.09 Å", "O": "1 C at 1.21 Å", "N": "3 C (1 at 1.35, 1 at 1.43 and 1 at 1.46 Å)", "S": "1 C at 1.84 Å and 1 S at 2.02 Å (C–S–S 101°)"}, "lowest_mixture_of_other_formulas": [{"formula": "C", "share_of_atoms": 0.395}, {"formula": "(NH4)2S", "space_group": "Fm-3m", "share_of_atoms": 0.217, "formation_energy_eV_per_atom": -0.377, "structure_is_from": "OQMD"}, {"formula": "H2O", "space_group": "R-3", "share_of_atoms": 0.158, "formation_energy_eV_per_atom": -1.067, "structure_is_from": "the Materials Project"}, {"formula": "CH4", "space_group": "I-43m", "share_of_atoms": 0.132, "formation_energy_eV_per_atom": -0.258, "structure_is_from": "the Materials Project"}, {"formula": "(NH4)2S5", "space_group": "P2_1/c", "share_of_atoms": 0.099, "formation_energy_eV_per_atom": -0.3, "structure_is_from": "the Materials Project"}], "energy_above_that_mixture_meV_per_atom": 189}, "structure": {"cell": {"a": 15.306, "b": 9.426, "c": 11.113, "beta": 107.65}, "sites": [["C", "8f", 0.0413, 0.1321, 0.1165], ["C", "8f", 0.1095, 0.2653, 0.9816], ["C", "8f", 0.1314, 0.4493, 0.2849], ["C", "8f", 0.1556, 0.4419, 0.7167], ["C", "8f", 0.1917, 0.4066, 0.4002], ["C", "8f", 0.1988, 0.0788, 0.1222], ["C", "8f", 0.2229, 0.0293, 0.5531], ["C", "8f", 0.2405, 0.3762, 0.7634], ["H", "8f", 0.0386, 0.2844, 0.9268], ["H", "8f", 0.066, 0.3961, 0.2482], ["H", "8f", 0.1087, 0.407, 0.6273], ["H", "8f", 0.1486, 0.2333, 0.9189], ["H", "8f", 0.1395, 0.3623, 0.031], ["H", "8f", 0.1745, 0.0622, 0.4644], ["H", "8f", 0.1714, 0.3223, 0.4524], ["H", "8f", 0.2399, 0.21, 0.2875], ["O", "8f", 0.0287, 0.202, 0.4128], ["N", "8f", 0.1129, 0.1506, 0.0714], ["S", "8f", 0.0602, 0.0155, 0.7299]], "relaxed_in": "r²SCAN+rVV10", "before_relaxation": {"source": "a measured one from the Crystallography Open Database", "space_group": "C2/c", "cell": {"a": 15.286, "b": 9.785, "c": 11.597, "beta": 107.43}, "sites": [["C", "8f", 0.0412, 0.1361, 0.1213], ["C", "8f", 0.1077, 0.2649, 0.9905], ["C", "8f", 0.1329, 0.4597, 0.2893], ["C", "8f", 0.1533, 0.4328, 0.7261], ["C", "8f", 0.1946, 0.4168, 0.3937], ["C", "8f", 0.1996, 0.0872, 0.1274], ["C", "8f", 0.2207, 0.0204, 0.564], ["C", "8f", 0.2377, 0.3668, 0.7681], ["H", "8f", 0.0446, 0.2887, 0.953], ["H", "8f", 0.0765, 0.4159, 0.2607], ["H", "8f", 0.1107, 0.4038, 0.6549], ["H", "8f", 0.1341, 0.2328, 0.9301], ["H", "8f", 0.1407, 0.3438, 0.0298], ["H", "8f", 0.1782, 0.0507, 0.4932], ["H", "8f", 0.1798, 0.3449, 0.4369], ["H", "8f", 0.2486, 0.2071, 0.2739], ["O", "8f", 0.0297, 0.2, 0.41], ["N", "8f", 0.1133, 0.1572, 0.0798], ["S", "8f", 0.0606, 0.0028, 0.7312]]}}, "measured": ["Measured at an unlisted temperature: a = 15.286 Å, b = 9.785 Å, c = 11.597 Å and β = 107.43° (Schroll et al., Acta Crystallographica E, 2012; COD 2234761). The relaxed volume is 7.7% smaller. In the measured cell, the relaxed fractional coordinates put every atom but H within 0.17 Å of its measured place, and every H within 0.35 Å. A measured place of H is often rough, above all where it was found with X-rays, which hardly see H and put it too near the atom that it is bonded to."], "notes_on_the_results": {"notes": ["DFT reaches this structure both by itself and after a learned potential has taken the relaxation's first steps. No distortion of lower symmetry was looked for, except any that an order of spins or orbitals brings, so the crystal may be unstable against one.", "Its volume ends 8% smaller than in the measured structure from which it began. The calculation leaves out thermal and zero-point expansion.", "The strongest bonds, judged by their lengths, form separate C₁₆H₁₆O₂N₂S₂ groups, and the shortest contact between those is H–H at 2.03 Å. Between atoms other than H it is C–O at 3.19 Å.", "No moments survive from a start with parallel spins.", "The band gap is indirect, from a point near k = (0, 0.44, 0) to a point near k = (0.5, 0, 0.17). The least direct gap lies at a point near k = (0.42, 0.06, 0.25). Here k is in the reciprocal axes of the conventional cell."]}, "run_times": {"relaxation_and_ground_state": ["The learned potential PET-MAD, first guess at the structure, which DFT may not use (76 atoms): 67 s on 4 vCPUs (AMD EPYC).", "r²SCAN+rVV10 single point, 2 runs (76 atoms, 16 k-points, spin-polarised): 22 to 24 s each on 16 vCPUs (Intel Xeon).", "r²SCAN+rVV10 relaxation, 5 runs (76 atoms): from 9 s (18 k-points, 2 steps) to 60 s (16 k-points, 19 steps) on 16 vCPUs, summing to 2.4 min.", "r²SCAN+rVV10 single point with band energies, 2 runs (76 atoms, 18 k-points): 21 s (bands at 52 k-points) and 24 s (bands at 53 k-points) on 16 vCPUs (AMD EPYC).", "Together these used 68 vCPU-minutes."]}}